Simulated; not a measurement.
{"material": "amorphous SiO₂/largely crystalline HfO₂ with an oxide layer of 75% Gd and 25% Ca", "family": "dipole layers between amorphous silica and largely crystalline hafnia", "design": {"dopant": "Gd", "codopant": "Ca", "share": 25}, "added_cations_1e14_per_cm2": {"Ca": 1.81, "Gd": 5.44}, "method": "Learned potentials made this structure. NEP89 quenched the two films, and PET-MAD relaxed them, and then, with every mass set to 25 u, melted the middle of the stack at 5000 K, held it at 3200 K for 4.5 ps, cooled it to 1400 K in 9 ps and then to 100 K, and relaxed it. r²SCAN in VASP at 420 eV (PAW, Γ point, dipole correction) then relaxed it for up to 12 steps, towards 0.12 eV/Å. Atoms tagged 0 stayed where the potentials put them, and those tagged 2 moved as one body. A threshold shift is the vacuum step of a blank, which is the same stack with a layer of HfO₂, less this stack's. The learned potential is poor for open 4f shells, so it melted Y in place of Gd, and only the DFT relaxation tells the two apart. There Gd is trivalent, with its 4f electrons held in the core, so their levels are left out of the gap. Our DFT code has no PAW file of Eu, Gd or Yb with 4f in the core, so VASP calculated these cells. The undoped ones are our DFT code's.", "check_against_measurements": "This method missed its check: for six elements, differences between mean shifts were 0.32 V off, where 0.25 was allowed and predicting no change gives 0.44. That supports a large change's direction, and not its size. The other quantities are unchecked. No measured shift was compared for Ca. Measured with Gd alone, in other stacks: about −0.35 V from a cap of unknown dose, though +0.11 V without the gate's silicon overlayer (Caraveo-Frescas et al., Applied Physics Letters, 2012).", "limits": "There is no silicon channel, gate metal or fixed charge, and the layer was put at the interface by hand. The potentials have no explicit long-range electrostatics. PET-MAD's energies favour large dipoles more than r²SCAN's do, so it probably exaggerates differences between layers. The slab's free faces can set its gap. The melt's height is fixed by an assumed volume for each oxide, which the added thickness mostly repeats.", "note": "This is one small glass. Its step scatters from glass to glass by 0.6 to 1.2 V, depending on the layer, so only the mean of many is a prediction. A state's shares are of its weight inside VASP's PAW spheres, and another division would give other shares.", "zero_of_the_shifts": "The blank only adds HfO₂ to HfO₂, which should shift nothing, yet its vacuum step lies 0.26 ± 0.05 V from that of the stack with no layer, for an unknown cause. So the zero of these shifts is unsure by about that much, and those from the blank were mostly more negative than the measured ones.", "threshold_shift_of_all_cells_V": {"mean": -0.67, "standard_error": 0.079, "cells": 127, "mean_from_the_stack_with_no_layer": -0.409}, "r2SCAN": {"vacuum_step_hafnia_less_silica_eV": -1.194, "slab_gap_eV": 4.39, "highest_filled_state_shares": {"O": 0.92, "Si": 0.0, "Hf": 0.03, "Gd": 0.05, "Ca": 0.0}, "lowest_empty_state_shares": {"O": 0.15, "Si": 0.0, "Hf": 0.85, "Gd": 0.0, "Ca": 0.0}, "threshold_shift_V": -0.647, "largest_force_left_eV_per_angstrom": 0.377, "dopants": {"Ca": {"effective_coordination_number": 5.68, "oxygen_bond_angstrom": 2.343, "share_of_its_oxygens_on_Si": 0.69, "share_of_its_oxygens_on_Hf": 0.38}, "Gd": {"effective_coordination_number": 4.92, "oxygen_bond_angstrom": 2.27, "share_of_its_oxygens_on_Si": 0.73, "share_of_its_oxygens_on_Hf": 0.42}}, "Si_O_Si_bridges": 39, "oxygens_on_one_Si": 18, "O_O_bonds": 0}, "structure_from_the_learned_potentials": {"cell_angstrom": [10.5, 10.5, 29.0], "elements": "O Si O Si O O Si Si O Si O Si O O O O Si O O O O Si Si O O O Si O O O O O Si O O O O Si O O O O Si O O Si Si Si O O O Si O O Si O O O O O O Si Si O O O O O Si Si Si Si O Hf O O Hf O O O Hf Hf O O O Hf O Hf O Hf O O Hf O O O O Hf O O O O O Hf Hf O O Hf Hf O O Hf Hf O Hf O O Hf O O O O O O O O Hf O Hf O Hf O O O O O O Hf O O O Hf Hf Hf O O O O Gd O O O O Gd Gd Ca Ca O O Gd Gd O Gd", "tags": "0011100001111100010101111001100101010111011010111111001101100000000000111122222221121211112122221211111121212222222221211112222111221212111121111111111111111111111", "positions_angstrom": [[10.264, 2.8, 5.317], [2.263, 7.018, 6.862], [2.034, 5.463, 17.988], [7.348, 9.718, 14.626], [1.079, 6.639, 10.544], [3.798, 2.827, 8.107], [10.419, 5.594, 7.357], [8.931, 3.667, 5.826], [3.517, 6.931, 5.859], [8.391, 1.954, 16.021], [5.381, 1.747, 9.71], [3.827, 2.207, 9.595], [7.063, 5.256, 12.182], [7.07, 2.649, 11.807], [2.628, 7.058, 8.442], [5.298, 7.05, 7.683], [6.586, 6.3, 8.275], [8.684, 8.864, 14.147], [7.691, 7.498, 8.34], [8.888, 6.182, 10.343], [1.378, 5.684, 6.679], [8.096, 1.873, 10.914], [5.179, 10.098, 12.435], [8.846, 2.665, 9.724], [0.762, 0.182, 11.03], [4.754, 1.205, 6.165], [3.985, 2.627, 6.502], [7.56, 0.469, 10.195], [0.682, 2.849, 10.896], [5.816, 10.239, 8.136], [1.142, 0.468, 5.948], [5.377, 9.863, 10.819], [9.658, 3.0, 8.388], [4.362, 0.902, 12.783], [2.437, 2.69, 5.954], [7.257, 7.841, 11.526], [10.167, 6.987, 8.134], [7.419, 6.331, 11.097], [2.396, 7.333, 13.736], [6.726, 10.224, 13.139], [7.506, 3.908, 5.04], [3.552, 6.869, 11.125], [6.006, 0.27, 9.658], [3.308, 9.922, 7.258], [5.007, 3.826, 13.733], [5.055, 7.336, 6.095], [1.733, 10.274, 9.795], [9.097, 7.452, 9.23], [6.361, 5.858, 9.824], [9.248, 1.259, 11.946], [9.465, 8.768, 9.994], [3.633, 7.391, 12.735], [1.452, 8.335, 6.354], [1.031, 9.946, 8.354], [2.388, 7.354, 10.036], [2.828, 0.953, 9.658], [5.306, 8.948, 5.872], [6.59, 5.711, 14.967], [4.388, 8.793, 12.902], [5.923, 6.235, 5.23], [10.247, 4.506, 8.54], [1.723, 9.815, 6.932], [6.281, 4.722, 5.801], [6.855, 5.044, 7.29], [4.933, 3.802, 5.873], [8.547, 2.899, 7.209], [9.44, 5.187, 6.136], [0.447, 2.175, 7.802], [0.943, 2.064, 6.233], [4.836, 10.209, 6.83], [0.393, 1.581, 11.814], [5.098, 5.299, 14.376], [9.284, 10.353, 18.201], [0.599, 9.31, 18.377], [0.575, 6.32, 23.897], [0.57, 8.761, 23.958], [9.325, 2.373, 23.536], [2.321, 6.369, 21.938], [4.071, 6.318, 23.895], [2.322, 1.121, 21.954], [2.321, 7.615, 23.527], [0.405, 3.871, 14.492], [2.019, 8.114, 19.134], [9.321, 9.094, 22.145], [4.332, 7.546, 19.738], [5.824, 2.373, 23.536], [7.896, 0.409, 15.631], [5.776, 1.107, 19.837], [9.297, 2.537, 14.797], [2.48, 6.262, 19.783], [5.819, 6.373, 21.937], [7.099, 2.929, 15.933], [0.574, 4.956, 22.42], [2.322, 3.839, 22.139], [7.573, 8.761, 23.96], [0.572, 3.518, 23.954], [7.368, 2.262, 19.452], [9.322, 7.617, 23.528], [9.376, 5.146, 18.111], [7.718, 7.8, 17.069], [4.046, 8.054, 16.938], [5.996, 5.839, 17.916], [3.975, 10.358, 20.357], [9.184, 6.237, 19.821], [4.072, 10.208, 22.436], [2.352, 0.039, 18.229], [9.325, 6.369, 21.941], [0.584, 4.058, 17.907], [7.573, 10.209, 22.438], [5.824, 3.844, 22.141], [7.574, 1.076, 23.913], [2.323, 2.371, 23.536], [0.572, 10.208, 22.437], [9.326, 3.839, 22.137], [7.576, 4.955, 22.418], [0.576, 1.074, 23.913], [4.07, 8.76, 23.956], [9.241, 1.352, 19.525], [4.074, 1.074, 23.912], [0.283, 5.719, 15.463], [4.068, 5.081, 20.31], [0.541, 0.062, 20.205], [0.583, 5.422, 20.258], [5.823, 9.098, 22.149], [7.576, 3.518, 23.951], [5.823, 1.125, 21.954], [5.822, 7.616, 23.527], [0.609, 8.38, 16.57], [7.764, 9.026, 18.705], [7.357, 7.534, 19.91], [4.072, 4.955, 22.419], [2.321, 9.094, 22.145], [7.546, 5.031, 20.277], [9.323, 1.12, 21.955], [1.187, 3.273, 16.267], [7.57, 6.321, 23.891], [0.71, 2.537, 19.304], [2.369, 1.326, 19.809], [9.708, 8.013, 19.106], [5.837, 9.973, 18.501], [4.072, 3.516, 23.952], [5.799, 7.142, 16.351], [3.877, 9.126, 18.626], [5.798, 6.17, 19.85], [4.202, 5.804, 15.618], [1.798, 4.383, 13.17], [9.129, 2.282, 17.485], [2.48, 8.946, 10.266], [7.547, 3.705, 13.691], [3.563, 3.233, 10.802], [1.103, 1.77, 13.248], [7.712, 10.417, 20.303], [4.741, 6.258, 13.118], [9.4, 7.391, 15.696], [3.173, 2.62, 12.92], [5.01, 4.826, 11.32], [7.366, 3.964, 17.907], [4.145, 2.186, 19.402], [9.528, 4.578, 13.155], [2.247, 6.834, 15.864], [0.304, 4.895, 11.42], [6.205, 8.799, 15.255], [8.634, 9.407, 11.821]]}, "structure_after_r2SCAN": {"cell_angstrom": [10.5, 10.5, 29.0], "elements": "O Si O Si O O Si Si O Si O Si O O O O Si O O O O Si Si O O O Si O O O O O Si O O O O Si O O O O Si O O Si Si Si O O O Si O O Si O O O O O O Si Si O O O O O Si Si Si Si O Hf O O Hf O O O Hf Hf O O O Hf O Hf O Hf O O Hf O O O O Hf O O O O O Hf Hf O O Hf Hf O O Hf Hf O Hf O O Hf O O O O O O O O Hf O Hf O Hf O O O O O O Hf O O O Hf Hf Hf O O O O Gd O O O O Gd Gd Ca Ca O O Gd Gd O Gd", "tags": "0011100001111100010101111001100101010111011010111111001101100000000000111122222221121211112122221211111121212222222221211112222111221212111121111111111111111111111", "positions_angstrom": [[10.264, 2.8, 5.317], [2.263, 7.018, 6.862], [1.642, 5.014, 17.883], [7.037, 9.396, 14.592], [0.986, 6.591, 10.49], [3.798, 2.827, 8.107], [10.419, 5.594, 7.357], [8.931, 3.667, 5.826], [3.517, 6.931, 5.859], [8.057, 1.61, 15.948], [5.257, 1.672, 9.762], [3.73, 2.183, 9.582], [7.058, 5.251, 12.214], [6.927, 2.658, 11.641], [2.628, 7.058, 8.442], [5.298, 7.05, 7.683], [6.586, 6.3, 8.275], [8.381, 8.553, 14.121], [7.691, 7.498, 8.34], [8.858, 6.173, 10.367], [1.378, 5.684, 6.679], [8.014, 1.855, 10.846], [4.978, 9.927, 12.377], [8.884, 2.622, 9.729], [0.646, 0.134, 11.037], [4.754, 1.205, 6.165], [3.985, 2.627, 6.502], [7.473, 0.442, 10.183], [0.737, 2.782, 11.044], [5.816, 10.239, 8.136], [1.142, 0.468, 5.948], [5.279, 9.741, 10.772], [9.658, 3.0, 8.388], [4.168, 0.747, 12.683], [2.437, 2.69, 5.954], [7.143, 7.814, 11.464], [10.167, 6.987, 8.134], [7.376, 6.298, 11.09], [2.144, 7.046, 13.543], [6.488, 10.026, 13.134], [7.506, 3.908, 5.04], [3.465, 6.734, 11.05], [5.917, 0.213, 9.674], [3.308, 9.922, 7.258], [4.898, 3.649, 13.539], [5.055, 7.336, 6.095], [1.658, 10.233, 9.825], [9.097, 7.433, 9.244], [6.358, 5.804, 9.806], [9.114, 1.266, 11.939], [9.44, 8.748, 10.032], [3.472, 7.21, 12.659], [1.452, 8.335, 6.354], [1.031, 9.946, 8.354], [2.306, 7.307, 10.014], [2.724, 0.94, 9.683], [5.306, 8.948, 5.872], [6.388, 5.472, 14.938], [4.149, 8.646, 12.841], [5.923, 6.235, 5.23], [10.247, 4.506, 8.54], [1.723, 9.815, 6.932], [6.281, 4.722, 5.801], [6.855, 5.044, 7.29], [4.933, 3.802, 5.873], [8.547, 2.899, 7.209], [9.44, 5.187, 6.136], [0.447, 2.175, 7.802], [0.943, 2.064, 6.233], [4.836, 10.209, 6.83], [0.265, 1.494, 11.852], [4.926, 5.078, 14.265], [8.861, 9.919, 18.093], [0.16, 8.847, 18.224], [0.124, 5.813, 23.726], [0.119, 8.254, 23.788], [8.874, 1.866, 23.365], [1.87, 5.862, 21.767], [3.62, 5.812, 23.724], [1.871, 0.614, 21.783], [1.87, 7.108, 23.356], [0.189, 3.403, 14.52], [1.574, 7.66, 18.986], [8.87, 8.587, 21.974], [3.871, 7.082, 19.586], [5.373, 1.866, 23.365], [7.556, 0.074, 15.609], [5.327, 0.625, 19.683], [9.017, 2.171, 14.754], [2.055, 5.817, 19.644], [5.368, 5.866, 21.767], [6.784, 2.604, 15.798], [0.123, 4.449, 22.249], [1.871, 3.332, 21.968], [7.122, 8.255, 23.789], [0.122, 3.011, 23.784], [6.921, 1.759, 19.318], [8.871, 7.11, 23.358], [8.921, 4.754, 17.962], [7.291, 7.405, 17.018], [3.63, 7.664, 16.804], [5.584, 5.458, 17.786], [3.521, 9.878, 20.207], [8.725, 5.798, 19.676], [3.621, 9.701, 22.265], [1.895, -0.43, 18.086], [8.874, 5.862, 21.77], [0.147, 3.662, 17.875], [7.122, 9.702, 22.268], [5.373, 3.337, 21.97], [7.122, 0.569, 23.742], [1.872, 1.864, 23.366], [0.121, 9.701, 22.266], [8.875, 3.332, 21.966], [7.125, 4.449, 22.247], [0.125, 0.567, 23.742], [3.619, 8.253, 23.786], [8.827, 0.9, 19.416], [3.622, 0.567, 23.741], [-0.091, 5.24, 15.495], [3.636, 4.624, 20.154], [0.106, -0.41, 20.069], [0.127, 4.927, 20.076], [5.372, 8.591, 21.978], [7.125, 3.011, 23.78], [5.372, 0.618, 21.783], [5.37, 7.109, 23.356], [0.186, 7.927, 16.44], [7.357, 8.59, 18.636], [6.928, 7.072, 19.804], [3.621, 4.448, 22.249], [1.87, 8.587, 21.975], [7.095, 4.565, 20.115], [8.872, 0.613, 21.784], [0.834, 2.825, 16.299], [7.12, 5.814, 23.72], [0.268, 2.085, 19.232], [1.915, 0.85, 19.662], [9.272, 7.574, 18.994], [5.399, 9.478, 18.387], [3.621, 3.01, 23.782], [5.417, 6.837, 16.291], [3.412, 8.673, 18.498], [5.351, 5.736, 19.712], [3.941, 5.451, 15.475], [1.666, 4.224, 13.423], [8.747, 1.905, 17.437], [2.387, 8.897, 10.308], [7.398, 3.508, 13.64], [3.445, 3.246, 10.747], [0.895, 1.597, 13.334], [7.262, 9.954, 20.182], [4.611, 6.111, 13.064], [8.938, 6.887, 15.617], [3.0, 2.501, 12.819], [5.066, 4.648, 11.253], [6.907, 3.536, 17.832], [3.699, 1.689, 19.259], [9.424, 4.26, 13.134], [1.88, 6.387, 15.657], [0.327, 4.861, 11.583], [5.877, 8.47, 15.178], [8.524, 9.359, 11.853]]}, "run_times": ["melt and quench of 2 cells with the learned potential PET-MAD, 64 runs (163 atoms): 2,271 to 5,568 s each on 4 vCPUs (AMD EPYC, Intel Xeon).", "r²SCAN relaxation in VASP, 127 runs (163 atoms): 936 to 10,244 s each on 16 vCPUs (AMD EPYC, Intel Xeon).", "HSE06 single point in VASP, 4 runs (163 atoms): 1,462 to 2,427 s each on 16 vCPUs (AMD EPYC, Intel Xeon)."]}